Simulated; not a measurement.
{"formula": "Rb2AsI5", "space_group": "I4mm", "property": "orbital make-up of the electronic states", "method": {"name": "r²SCAN+rVV10, with Löwdin's projections of the states", "program": "our DFT code", "known_error": "In our tests on 61 crystals, our DFT code and VASP agreed within 0.05 eV on a centre and 1 point on a share nine times in ten, but another choice of orbitals often changes a share by 10 to 60% of itself, and typically moves a centre by 0.1 eV, or by 0.3 for an early metal's d and 0.7 for a metal's p."}, "notes": ["Our DFT code projects the states on free atoms' orbitals, made orthogonal by Löwdin's method, and our own script averages over energy, so counts and shares are approximate.", "A shell's centre is the mean energy of the middle 80% of its filled states, over all its element's atoms, and its marks are the means around their 10% and 90% points. Its count includes its share of the bonds, so a formally empty shell has one too.", "Energies are from the valence-band top, and states are counted down to −17 eV. A shell may have gaps between its marks, so its centre is a mean and needn't be a level. Weight in a distant band can pull a mark far out, and the centre too.", "The shares of the highest filled and the lowest empty state are means over any states that are degenerate with them. Those within 0.3 eV can differ, since a flatter band nearby can outweigh that state.", "The rest of the states lies in shells that aren't named, such as most elements' outer s, or in no orbital, as between the atoms. Most metals' empty p shells aren't projected on, so their neighbours' counts and shares take in part of that weight.", "These states are calculated without spin–orbit coupling, which would split I 5p and Rb 4p.", "The remaining notes are on the crystal's structure and ground state.", "The gap of a halide in r²SCAN+rVV10 is typically 25 to 35% too narrow, by our tests.", "With spin–orbit coupling a gap in r²SCAN+rVV10 is usually too narrow, so it needn't be nearer the real one than the gap without."], "structure": {"cell": {"a": 8.454, "c": 9.993}, "sites": [["Rb", "4b", 0, 0.5, 0], ["As", "2a", 0, 0, 0.2319], ["I", "2a", 0, 0, 0.9761], ["I", "8c", 0.2401, 0.2401, 0.2507]], "relaxed_in": "r²SCAN+rVV10", "starting_structure": "a calculated one from the Alexandria database"}, "values": {"filled_shells": {"Rb 4p": {"electrons_per_atom": 6.0, "centre_eV": -10.23, "lower_mark_eV": -10.3, "upper_mark_eV": -10.2}, "As 4s": {"electrons_per_atom": 1.9, "centre_eV": -10.08, "lower_mark_eV": -13.4, "upper_mark_eV": -2.6}, "As 4p": {"electrons_per_atom": 2.7, "centre_eV": null, "lower_mark_eV": null, "upper_mark_eV": -2.1}, "I 5p": {"electrons_per_atom": 5.4, "centre_eV": -1.33, "lower_mark_eV": -3.3, "upper_mark_eV": -0.3}}, "shares_within_0.3_eV_of_the_valence_band_top_percent": {"I 5p": 92, "As 4s": 5, "As 4p": 2, "the rest": 1}, "shares_within_0.3_eV_of_the_conduction_band_bottom_percent": {"As 4p": 54, "I 5p": 34, "As 4s": 1, "the rest": 11}, "shares_of_the_highest_filled_state_percent": {"I 5p": 88, "As 4s": 9, "As 4p": 2, "the rest": 1}, "shares_of_the_lowest_empty_state_percent": {"As 4p": 57, "I 5p": 31, "the rest": 12}}, "ground_state": {"method": "r²SCAN+rVV10", "program": "our DFT code", "energy_above_hull_meV_per_atom": 41, "magnetic_order": "none"}, "notes_on_the_results": {"notes": ["Part of As 4p lies far down, among the s bands, which pull its lower mark down to −9.3 eV, and can pull its centre too, which comes out at −3.82 eV, so neither is given as a value.", "The highest energy at which Rb 4p holds most of the states is −10.11 eV, and the next band begins 0.45 eV above that."]}, "run_times": {"this_property": ["Our DFT code, r²SCAN+rVV10 single point with density of states (8 atoms, 5×5×5 k-mesh, 10×10×10 k-mesh for the density of states): 21 s on 16 vCPUs (AMD EPYC)."]}}